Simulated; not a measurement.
{"formula": "La4FeSb2S10", "space_group": "Pbcm", "property": "pair of antisites", "of": {"defect": "La and Sb on each other's sites", "charge": 0}, "method": {"name": "r²SCAN supercell, relaxed in a fixed cell", "program": "dft", "known_error": "It wasn't checked against measurement; in our tests larger cells changed it by up to 0.52 eV, and may change it by more where the two atoms aren't neighbours or leave their sites."}, "notes": ["Two nearby atoms of unlike elements, from among Fe, La and Sb, were exchanged in an antiferromagnetic supercell of 136 atoms that repeats every 15.4 Å, and all atoms were relaxed in the fixed cell.", "Only the neutral defect was calculated, though in a crystal with a gap a charged one may cost less.", "An element's sites are numbered in the order in which the structure lists them.", "The values leave out spin–orbit coupling.", "The remaining notes are on the crystal's structure and ground state.", "r²SCAN can choose the wrong magnetic order, or give one to a crystal that really has none."], "caution": "The crystal's structure or ground state is in some doubt; see the notes after the results.", "structure": {"cell": {"a": 15.109, "b": 7.679, "c": 13.352}, "sites": [["La", "4c", 0.1245, 0.25, 0], ["La", "4c", 0.6256, 0.25, 0], ["La", "4d", 0.1907, 0.618, 0.25], ["La", "4d", 0.4376, 0.3773, 0.25], ["Fe", "4c", 0.3767, 0.25, 0], ["Sb", "4d", 0.0366, 0.9566, 0.25], ["Sb", "4d", 0.2841, 0.0455, 0.25], ["S", "4d", 0.1265, 0.2354, 0.25], ["S", "4d", 0.3739, 0.7598, 0.25], ["S", "8e", 0.0441, 0.5744, 0.1049], ["S", "8e", 0.2088, 0.588, 0.605], ["S", "8e", 0.2914, 0.0768, 0.6012], ["S", "8e", 0.4639, 0.0884, 0.1045]], "relaxed_in": "r²SCAN", "starting_structure": "a measured one from the Crystallography Open Database"}, "values": {"energy_to_exchange_two_nearby_atoms_eV": 0.58}, "ground_state": {"method": "r²SCAN", "program": "dft", "energy_above_hull_meV_per_atom": 0, "magnetic_order": "antiferromagnetic"}, "notes_on_the_results": {"notes": ["The cheapest pair that stays exchanged is La4–Sb2 (3.45 Å), whose exchange takes 0.58 eV.", "The mean distance to the atoms that were nearest to each site goes from 2.99 to 3.02 Å with Sb on La4's site (8 S, which end at 2.43 to 3.61 Å) and from 2.51 to 2.93 Å with La on Sb2's site (3 S). Those atoms are each site's nearest before the swap, and needn't be so afterwards. The distances that shorten by 0.4 Å or more, to under 3.6 Å, are 2 La–S from 3.52 to 3.01 Å and 3 S–Sb from 2.95 to 2.50 Å. In all, 1 Sb and 1 La move by 0.7 to 0.8 Å.", "The crystal's gap in r²SCAN is 0.39 eV, and the swap leaves no level deep in it, and no free electrons or holes.", "The swap is set against the supercell relaxed without it, which lies 0.03 eV above the undistorted crystal. A learned potential (PET-OMat) gave DFT its first guesses. It finds the crystal itself ready to distort, which may be its own error, so it didn't look for other minima, and one may be lower. Also relaxed: La3–Sb1 (3.49 Å), 0.11 eV higher; La1–Sb1 (4.24 Å), 0.66 eV higher; La4–Sb1 (7.52 Å), 0.70 eV higher; La2–Sb2 (4.26 Å), 0.71 eV higher; La3–Sb2 (3.57 Å), 0.73 eV higher; La1–Sb2 (4.41 Å), 0.76 eV higher; La1–Sb1 (4.43 Å), 0.79 eV higher; La4–Sb1 (6.87 Å), 0.90 eV higher; La2–Sb1 (6.30 Å), 0.93 eV higher; La4–Sb1 (7.19 Å), 0.94 eV higher; La3–Sb1 (3.65 Å), 1.07 eV higher; Fe–La1 (7.69 Å), 3.71 eV higher. Fe–La1 (3.81 Å) and Fe–La2 (3.84 Å) don't count, since on relaxing one of the two atoms goes back to its own site. Further pairs were relaxed only with that potential, which puts Fe–Sb2 (3.95 Å), Fe–Sb1 (6.53 Å), Fe–Sb1 (7.26 Å) and 3 more higher, though it can misrank them.", "The remaining notes are on the crystal's structure and ground state.", "The ground state's band edges weren't searched for again with spin–orbit coupling, so its gap with that may be too wide.", "Without a U, the gap in r²SCAN of a compound with moments on an open d shell can be several times too narrow."]}, "run_times": {"this_property": ["The learned potential PET-OMat, relaxations of a supercell with an antisite pair, 2 runs (136 atoms): 2.6 min (1 defect position) and 5.6 min (20 defect positions) on 16 vCPUs (AMD EPYC).", "r²SCAN relaxation in a fixed cell, 17 runs (136 atoms, 4 k-points, spin-polarised): from 5.0 min (6 steps) to 33 min (30 steps) on 16 vCPUs (AMD EPYC), summing to 3.3 h.", "r²SCAN single point, 9 runs (spin-polarised): from 74 s (68 atoms, 8 k-points) to 22 min (136 atoms, 3×3×3 k-mesh) on 16 vCPUs (AMD EPYC), summing to 72 min.", "r²SCAN single point, 2 runs (136 atoms, 3×3×3 k-mesh, spin-polarised): 11 to 12 min each on 32 vCPUs (AMD EPYC).", "Together these used 87 vCPU-hours.", "Its runs, timed or not, include those on the perfect crystal."]}}